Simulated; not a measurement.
{"reaction": "[Ce(C₅H₇O₂)(H₂O)₆]³⁺ + e⁻ ⇌ [Ce(C₅H₇O₂)(H₂O)₆]²⁺", "what": "Reduction of Ce(IV) with 1 × acetylacetonate, at a net charge of +3, to Ce(III), with no proton", "ligand": {"name": "acetylacetonate", "as_a_neutral_molecule": "C₅H₈O₂", "SMILES_without_its_movable_protons,_and_with_its_donors_numbered": "CC(=[O:1])[CH-:3]C(C)=[O:2]"}, "about": "An equilibrium in water at 25 °C and infinite dilution, of the sort that decides what wet etches, cleans and polishes dissolve and keep in solution. A complex here has one central atom, and is given in its lowest form found, with whatever number of bound waters that has. Ions and ligands are crossed to fill series, so many of these species would really precipitate, polymerise or react further, or form too slowly to be seen, and none of that is considered.", "series": ["Reduction of M(IV) with 1 × acetylacetonate, at a net charge of +3, to M(III), with no proton", "Reduction of Ce(IV) with 1 × L, at a net charge of +3, to Ce(III), with no proton", "Reduction of Ce(IV) with n × acetylacetonate, at a net charge of +4 − n, to Ce(III), with no proton", "Reduction of Ce(IV) with 1 × acetylacetonate, at a net charge of q, to Ce(III), with no proton"], "method": {"solvent": "There are two models of the water, both inside a continuum. The fuller one gives each solute 12 explicit outer waters, beyond any that are bound to its centre. The other has no outer waters. The continuum has no hydrogen bonds, and hydrates small or highly charged ions too weakly, so without outer waters a reaction that neutralises charge is often too favourable by many powers of ten.", "structures": "The learned potential OrbMol-v2, with a cheap continuum and corrections from DFT, searched the number of bound waters, the donors, the protons' places, the shape and the conformation. The lowest forms were then relaxed in B3LYP-D4 by PySCF, in C-PCM water with SMD's radii, with def2-SVP on H to F, def2-TZVP on heavier atoms (less the main groups' f functions), and diffuse functions on N, chalcogens and halogens. They were ranked by their free energy in ωB97M-V, the main method, less 8 kJ/mol for each bound water, which is our estimate of its gain from outer waters. The lowest was given outer waters, as were any close second and any likely form with one or two more bound waters, which may last only among outer ones. The lowest of those was then taken, by that method and the potential's vibrations, or by DFT's own where those were in doubt. It's used in every method. The model with no outer waters uses the form from which that cluster was begun, which needn't be its own lowest. Except under its clusters, a species is described below as it is with no outer waters.", "outer_waters": "The learned potential searched about 250 arrangements of the outer waters on that form, and B3LYP-D4 relaxed the whole of the likeliest cluster in which the solute keeps its protons and ligands. Its vibrations are from one-sided differences of DFT's forces, less the potential's estimate of their anharmonic error. A solute X has the chemical potential of X(H₂O)₁₂, less that of (H₂O)₁₂ at a twelfth of the liquid's concentration. One minimum so stands for the liquid's many arrangements. Bound waters may come off as it relaxes, which leaves more than 12 outer ones, and those further ones are subtracted at water's own chemical potential. The solute's conformation isn't searched again among the waters, so it may keep an inner hydrogen bond that they would really open. A free ligand, or an ion with only water's ligands, usually has the mean of two or three independent searches. Any CCSD(T) value with outer waters is ωB97M-V's, plus what CCSD(T) changes in the reaction without them, in which each proton is for this counted as H₃O⁺ less H₂O. There is none if a species has another form among the waters.", "free_energies": "All methods share the terms for nuclear motion: a rigid rotor with B3LYP-D4's unscaled harmonic vibrations, from differences of its forces, with Grimme's free-rotor entropy for modes under about 100 cm⁻¹. Small imaginary wavenumbers, which waters' nearly free turns often give, count as real. The terms include the spin's multiplicity and the symmetry number, which for a complex and its clusters is that of its donors on the nearest ideal polyhedron, halved if it's chiral and its ligand isn't. A linear complex has the whole molecule's, if that is larger. Other forms, conformers and orbital degeneracy aren't counted. Solutes are at 1 mol/L, and water is the pure liquid.", "stand_ins": "So it searched again, with a closed-shell element standing in for the centre, for the forms and outer waters of [Ce(C₅H₇O₂)(H₂O)₆]³⁺, and for the forms and outer waters of [Ce(C₅H₇O₂)(H₂O)₇]²⁺. DFT relaxed both results with the real element, and the second was taken if it was clearly lower or a new form.", "energies": "Final energies are single points by PySCF, in the def2-TZVPD basis with density fitting, in SMD's continuum of water at 25 °C, with SMD18's radii for Br and I and at least 2 Å for each metal. Elements past Kr have def2's scalar-relativistic core potentials, and there is no other relativity, no spin–orbit coupling and no counterpoise correction. The second continuum is C-PCM, with 1.2 times the van der Waals radii (1.32 Å for H, and at least 2.4 Å for metals) and no surface tensions. The values in a vacuum are on the same structures. There most ions with two or more negative charges don't bind their last electrons, which only the basis holds in. Ce has def2-TZVP, with no diffuse functions. Open shells are unrestricted. Several fillings of the centre's open shell were tried where its levels lie close. ", "water": "With outer waters, a water molecule's chemical potential is the step from (H₂O)₁₂ to (H₂O)₁₃, by the means of about 16 searches of each. Without them, it's that of one molecule in the continuum, at 55.34 mol/L.", "protons": "With outer waters, the proton's chemical potential is calculated, as the step from (H₂O)₁₂ to H⁺(H₂O)₁₂. Without them it isn't calculated: its hydration free energy is −1112.5 kJ/mol, which Tissandier and colleagues derived from measurements (as given by Kelly, Cramer and Truhlar, J. Phys. Chem. B 111, 408).", "electrons": "The electron is at the standard hydrogen electrode, with H₂ gas at 1 bar calculated in the same method.", "properties": "Charges, spins and Wiberg's bond orders are of ωB97M-V's orbitals in SMD, in intrinsic atomic orbitals that are built on the free atoms' Hartree–Fock orbitals. The frontier levels are that calculation's too, where the lowest empty one is often a diffuse state, and the dipole is about the centre of mass.", "tests": "Of 464 species that were searched again with twice the starts, 13 came out over 14 kJ/mol lower with outer waters, which is 2.5 powers of ten in a constant, and 13 as much higher. The largest fall was 25 kJ/mol. Of 925 searches of outer waters on ions that had several, 1 ended over 25 kJ/mol above their middle one, or the lower of two. Such a stray is left out, but wouldn't be noticed in a complex with a ligand, which nearly always has only one. In 189 reactions with no outer waters, ωB97M-V/def2-QZVPPD was 2.9 kJ/mol from the main method on average (4.2% of their free energies' mean size). In 189 reactions with no outer waters, ωB97M-V by Psi4 was 0.9 kJ/mol from the main method on average (1.3% of their free energies' mean size).", "runs": "The runs below include those on rival forms, whose warnings needn't apply to the forms that are used."}, "results": [{"model": "with 12 outer waters", "equation": "[Ce(C₅H₇O₂)(H₂O)₆]³⁺ + e⁻ ⇌ [Ce(C₅H₇O₂)(H₂O)₆]²⁺", "known_error": "Against 76 potentials that were measured, or follow from measured constants, ωB97M-V's values with 12 outer waters were 0.20 V off on average (34% of their mean size), with a mean error of +0.12. The other methods' average misses were: PBE0-D3(BJ) 0.19, r²SCAN-D4 0.31, CCSD(T) 0.08 (on 12). Between like-charged cases that differ only in the ion or the ligand, the 104 changes were off by 35% of their measured mean size, and 96% of the 83 of 0.2 V or more had the right sign. Within one oxidation state, the 46 changes were off by 14% of their measured mean size, and 100% of the 35 of 0.2 V or more had the right sign. The check of ωB97M-V, whose marks were 0.3 V, 50% and 85%, was passed. For the 11 with this case's charges, the mean error was +0.10, with a standard deviation of 0.11. For the 3 with this ion, the mean error was +0.38. Too few have this ligand to give an error for those.", "scatter": "Independent searches of one solute's outer waters scatter by about 6 kJ/mol, which here is a standard deviation of about 0.08 in the value.", "standard potential against the hydrogen electrode, in V": {"ωB97M-V": 1.7, "PBE0-D3(BJ)": 1.71, "r²SCAN-D4": 0.7}, "agreement": "The 3 methods agree in sign, and span 1.01, or 59% of ωB97M-V's value. They share the structures and the model of the water, whose errors aren't in that spread."}, {"model": "with no outer waters", "equation": "[Ce(C₅H₇O₂)(H₂O)₆]³⁺ + H₂O + e⁻ ⇌ [Ce(C₅H₇O₂)(H₂O)₇]²⁺", "known_error": "Against 76 potentials that were measured, or follow from measured constants, ωB97M-V's values with no outer waters were 0.47 V off on average (83% of their mean size), with a mean error of +0.43. The other methods' average misses were: PBE0-D3(BJ) 0.36, r²SCAN-D4 0.27, LC-ωPBE-D3(BJ) 0.44, CCSD(T) 0.29 (on 12). Between like-charged cases that differ only in the ion or the ligand, the 104 changes were off by 29% of their measured mean size, and 99% of the 83 of 0.2 V or more had the right sign. Within one oxidation state, the 46 changes were off by 18% of their measured mean size, and 100% of the 35 of 0.2 V or more had the right sign. The check of ωB97M-V, whose marks were 0.3 V, 50% and 85%, was missed. For the 11 with this case's charges, the mean error was +0.71, with a standard deviation of 0.29. For the 3 with this ion, the mean error was +0.79. Too few have this ligand to give an error for those.", "standard potential against the hydrogen electrode, in V": {"ωB97M-V": 2.16, "PBE0-D3(BJ)": 1.88, "r²SCAN-D4": 0.98, "LC-ωPBE-D3(BJ)": 2.36}, "agreement": "The 4 methods agree in sign, and span 1.38, or 64% of ωB97M-V's value. They share the structures and the model of the water, whose errors aren't in that spread.", "in_another_continuum": {"ωB97M-V in C-PCM": 2.84}}], "free_energy's_parts_kJ_per_mol, with H₂ as the reductant": {"ωB97M-V energy in a vacuum": -25.8, "ωB97M-V SMD solvation": 935.5, "the protons' cited hydration": -1112.5, "B3LYP-D4 nuclear motion, with spin and symmetry": -5.8, "total with no outer waters": -208.7, "ωB97M-V change to the model with outer waters": 44.6, "total with 12 outer waters": -164.1}, "second_search": {"about": "The species were searched again, with twice the starts and other random numbers, and their outer waters once more. The record's other values are the first search's.", "equation": "[Ce(C₅H₇O₂)(H₂O)₆]³⁺ + H₂O + e⁻ ⇌ [Ce(C₅H₇O₂)(H₂O)₇]²⁺", "ωB97M-V's standard potential against the hydrogen electrode, in V": {"with 12 outer waters": 1.93, "with no outer waters": 2.05}, "ωB97M-V_free_energy_above_the_first_search's_form_with_no_outer_waters_kJ_per_mol": {"[Ce(C₅H₇O₂)(H₂O)₆]³⁺": -5.4, "[Ce(C₅H₇O₂)(H₂O)₇]²⁺": 5.7}}, "species": [{"species": "[Ce(C₅H₇O₂)(H₂O)₆]³⁺", "spin": "singlet", "coordination_number": 8, "shape": "square antiprismatic", "bonds_to_the_centre": [{"donor": "carbonyl O of C₅H₇O₂", "B3LYP-D4_lengths_Å": [2.226, 2.228], "ωB97M-V_bond_orders": [0.81, 0.81]}, {"donor": "H₂O", "B3LYP-D4_lengths_Å": [2.468, 2.469, 2.473, 2.478, 2.486, 2.519], "ωB97M-V_bond_orders": [0.41, 0.41, 0.41, 0.41, 0.4, 0.38]}], "ωB97M-V_charges_e": {"Ce": 1.54, "C₅H₇O₂": 0.04, "H₂O, on average": 0.24}, "most_positive_proton": {"on": "O", "ωB97M-V_charge_e": 0.442, "B3LYP-D4_bond_length_Å": 0.972}, "ωB97M-V_levels_eV": {"highest filled": -9.63, "lowest empty": -2.781}, "ωB97M-V_dipole_D": 8.91, "ωB97M-V_SMD_solvation_energy_kJ_per_mol": -1726.1, "B3LYP-D4_zero_point_energy_kJ_per_mol": 669.7, "symmetry_number": 1, "searched": {"relaxations by the learned potential": 660, "constitutions ranked by DFT": 90, "forms that DFT began to relax": 21}, "other_forms": [{"form": "[Ce(C₅H₇O₂)(H₂O)₇]³⁺", "spin": "singlet", "shape": "capped square antiprismatic", "donors": {"carbonyl O of C₅H₇O₂": 2, "H₂O": 7}, "free_energy_above_it_with_no_outer_waters_kJ_per_mol": {"ωB97M-V": 0.0, "PBE0-D3(BJ)": 6.2, "r²SCAN-D4": -2.1, "LC-ωPBE-D3(BJ)": 8.2}}, {"form": "[Ce(C₅H₇O₂)(H₂O)₈]³⁺", "spin": "singlet", "shape": "bicapped square antiprismatic", "donors": {"carbonyl O of C₅H₇O₂": 2, "H₂O": 8}, "free_energy_above_it_with_no_outer_waters_kJ_per_mol": {"ωB97M-V": 31.9, "PBE0-D3(BJ)": 41.8, "r²SCAN-D4": 24.5, "LC-ωPBE-D3(BJ)": 47.2}}], "B3LYP-D4_harmonic_wavenumbers_cm⁻¹": "12 30 52 57 73 75 85 89 94 101 109 113 119 122 133 137 145 146 152 160 169 174 185 204 219 231 241 248 256 263 270 287 309 335 339 359 385 402 419 428 480 488 496 512 525 550 562 564 661 665 821 960 965 1021 1025 1032 1040 1202 1302 1313 1349 1352 1414 1415 1426 1428 1534 1549 1558 1561 1563 1571 1573 1574 3036 3037 3113 3113 3169 3169 3240 3729 3733 3735 3736 3737 3740 3809 3814 3816 3817 3820 3821", "B3LYP-D4_atoms_Å": "Ce 0.000 0.000 0.000; C 0.997 3.453 -2.845; C 1.271 2.138 -2.186; O 0.341 1.675 -1.429; C 2.478 1.451 -2.395; C 2.753 0.197 -1.828; C 4.037 -0.519 -2.106; O 1.922 -0.403 -1.049; H 1.830 3.775 -3.481; H 0.077 3.367 -3.447; H 0.806 4.210 -2.067; H 3.224 1.899 -3.049; H 3.810 -1.506 -2.541; H 4.561 -0.698 -1.152; H 4.684 0.049 -2.785; O 0.918 -1.312 1.879; O -0.143 -2.263 -0.988; O -1.323 1.715 1.186; O -1.869 -1.165 1.223; O -1.989 0.097 -1.488; O 1.655 1.391 1.210; H 1.871 -1.200 2.034; H 0.758 -2.270 1.859; H -1.027 -2.638 -1.134; H 0.359 -2.417 -1.805; H -2.242 1.486 1.406; H -1.355 2.593 0.770; H -1.693 -2.071 1.528; H -2.720 -1.203 0.756; H -1.903 0.688 -2.254; H -2.318 -0.749 -1.836; H 2.286 1.865 0.642; H 1.278 2.059 1.807", "its_clusters_with_outer_waters": [{"hydrogen_bonds_given_to_the_outer_waters": 12, "hydrogen_bonds_taken_from_them": 2, "ωB97M-V_charge_on_them_e": 0.75, "B3LYP-D4_bonds_to_the_centre_Å": {"carbonyl O of C₅H₇O₂": [2.256, 2.264], "H₂O": [2.398, 2.437, 2.448, 2.474, 2.498, 2.498]}, "ωB97M-V_chemical_potential_less_that_with_no_outer_waters_kJ_per_mol": -38.9}], "the_first_cluster's_B3LYP-D4_atoms_Å": "Ce 0.000 0.000 0.000; C 0.776 4.097 -1.986; C 1.038 2.637 -1.772; O 0.383 2.073 -0.827; C 1.961 1.943 -2.572; C 2.259 0.584 -2.388; C 3.291 -0.102 -3.231; O 1.684 -0.139 -1.495; H 1.396 4.517 -2.787; H -0.290 4.234 -2.234; H 0.962 4.640 -1.045; H 2.490 2.491 -3.350; H 2.827 -0.963 -3.738; H 4.083 -0.500 -2.575; H 3.732 0.574 -3.974; O 1.512 -1.531 1.144; O -0.450 -2.130 -1.225; O -1.725 1.420 1.116; O -1.548 -1.338 1.391; O -1.668 0.413 -1.743; O 1.205 1.159 1.719; H 1.504 -1.428 2.127; H 1.349 -2.485 0.932; H -1.415 -2.285 -1.245; H -0.052 -2.904 -0.754; H -1.838 1.228 2.078; H -1.639 2.389 0.995; H -1.377 -2.273 1.678; H -1.874 -0.848 2.198; H -2.121 1.303 -1.708; H -2.384 -0.250 -1.659; H 1.292 0.664 2.572; H 0.979 2.111 1.921; O -4.374 0.783 0.372; H -3.456 1.029 0.619; H -4.248 -0.044 -0.133; O -3.280 -1.679 -0.765; H -2.859 -1.677 0.124; H -3.896 -2.427 -0.782; O -0.758 -1.087 5.265; H -0.701 -0.843 6.201; H -0.860 -2.069 5.245; O 0.654 3.731 2.162; H 0.509 3.958 3.093; H -0.189 3.950 1.710; O 1.440 -0.639 3.715; H 2.235 -0.664 4.268; H 0.673 -0.786 4.326; O -2.313 0.202 3.425; H -1.888 -0.214 4.210; H -3.293 0.103 3.484; O 0.711 -3.981 0.384; H 0.039 -4.168 1.084; H 1.201 -4.800 0.220; O -5.017 0.100 3.001; H -4.890 0.294 2.040; H -5.426 -0.778 3.030; O -3.064 2.704 -1.567; H -2.644 3.247 -0.869; H -3.815 2.280 -1.113; O -0.924 -3.817 4.953; H -1.653 -4.255 5.423; H -0.121 -4.262 5.271; O -1.697 4.167 0.586; H -2.352 4.721 1.040; H -1.243 4.760 -0.034; O -1.254 -3.896 2.221; H -1.121 -3.925 3.200; H -2.060 -4.407 2.050"}, {"species": "[Ce(C₅H₇O₂)(H₂O)₇]²⁺", "spin": "doublet", "spins_tried": ["doublet"], "ωB97M-V_⟨S²⟩": 0.75, "coordination_number": 9, "shape": "tricapped trigonal prismatic", "bonds_to_the_centre": [{"donor": "carbonyl O of C₅H₇O₂", "B3LYP-D4_lengths_Å": [2.409, 2.445], "ωB97M-V_bond_orders": [0.46, 0.42]}, {"donor": "H₂O", "B3LYP-D4_lengths_Å": [2.615, 2.624, 2.63, 2.635, 2.64, 2.651, 2.657], "ωB97M-V_bond_orders": [0.28, 0.27, 0.27, 0.27, 0.27, 0.26, 0.26]}], "ωB97M-V_charges_e": {"Ce": 1.41, "C₅H₇O₂": -0.45, "H₂O, on average": 0.15}, "ωB97M-V_spin_on_the_centre": 1.01, "most_positive_proton": {"on": "O", "ωB97M-V_charge_e": 0.425, "B3LYP-D4_bond_length_Å": 0.97}, "ωB97M-V_levels_eV": {"highest filled": -8.784, "lowest empty": 0.272}, "ωB97M-V_dipole_D": 8.72, "ωB97M-V_SMD_solvation_energy_kJ_per_mol": -821.4, "B3LYP-D4_zero_point_energy_kJ_per_mol": 724.3, "symmetry_number": 0.5, "searched": {"relaxations by the learned potential": 1200, "constitutions ranked by DFT": 148, "forms that DFT began to relax": 25}, "other_forms": [{"form": "[Ce(C₅H₇O₂)(H₂O)₆]²⁺", "spin": "doublet", "shape": "square antiprismatic", "donors": {"carbonyl O of C₅H₇O₂": 2, "H₂O": 6}, "free_energy_above_it_with_no_outer_waters_kJ_per_mol": {"ωB97M-V": 5.9, "PBE0-D3(BJ)": 1.0, "r²SCAN-D4": 7.0, "LC-ωPBE-D3(BJ)": -0.6}}, {"form": "[Ce(C₅H₇O₂)(H₂O)₈]²⁺", "spin": "doublet", "shape": "bicapped square antiprismatic", "donors": {"carbonyl O of C₅H₇O₂": 2, "H₂O": 8}, "free_energy_above_it_with_no_outer_waters_kJ_per_mol": {"ωB97M-V": 29.2, "PBE0-D3(BJ)": 32.0, "r²SCAN-D4": 27.5, "LC-ωPBE-D3(BJ)": 36.0}}], "B3LYP-D4_harmonic_wavenumbers_cm⁻¹": "25i 27 33 43 53 62 70 75 78 86 88 92 95 103 106 112 120 126 130 143 144 151 156 160 164 165 169 174 186 194 205 220 221 225 234 247 278 282 286 314 320 327 338 364 370 373 391 405 413 416 463 483 535 575 655 676 806 952 954 1024 1025 1036 1038 1215 1284 1354 1357 1380 1424 1424 1432 1444 1549 1555 1557 1561 1565 1567 1569 1574 1599 3031 3031 3105 3106 3152 3153 3216 3718 3752 3757 3757 3758 3761 3762 3820 3833 3836 3837 3838 3840 3842", "B3LYP-D4_atoms_Å": "Ce 0.000 0.000 0.000; C -0.998 -0.311 4.674; C -0.105 -0.323 3.459; O -0.689 -0.307 2.326; C 1.295 -0.353 3.634; C 2.243 -0.419 2.594; C 3.708 -0.520 2.937; O 1.953 -0.409 1.350; H -1.678 -1.178 4.633; H -1.629 0.594 4.649; H -0.435 -0.335 5.615; H 1.671 -0.368 4.656; H 4.249 0.318 2.466; H 4.116 -1.449 2.506; H 3.892 -0.511 4.019; O -2.620 0.037 0.399; O 1.785 1.319 -1.400; O -0.683 -2.505 0.313; O 1.631 -1.689 -1.245; O 0.540 2.258 1.235; O -1.108 2.057 -1.217; O -0.982 -0.800 -2.317; H -2.639 -0.234 1.334; H -3.142 -0.629 -0.074; H 1.964 2.192 -1.016; H 2.648 0.879 -1.438; H 0.028 -3.070 -0.029; H -0.768 -2.738 1.251; H 1.844 -1.454 -2.162; H 2.483 -1.697 -0.780; H -0.176 2.911 1.214; H 0.763 2.153 2.174; H -2.057 1.937 -1.377; H -0.731 2.289 -2.080; H -1.829 -0.390 -2.556; H -1.134 -1.755 -2.392", "its_clusters_with_outer_waters": [{"its_form_in_this_cluster": {"form": "[Ce(C₅H₇O₂)(H₂O)₆]²⁺", "spin": "doublet", "shape": "dodecahedral", "donors": {"carbonyl O of C₅H₇O₂": 2, "H₂O": 6}}, "hydrogen_bonds_given_to_the_outer_waters": 11, "hydrogen_bonds_taken_from_them": 5, "ωB97M-V_charge_on_them_e": 0.39, "B3LYP-D4_bonds_to_the_centre_Å": {"carbonyl O of C₅H₇O₂": [2.441, 2.463], "H₂O": [2.567, 2.568, 2.589, 2.612, 2.641, 2.646]}, "ωB97M-V_chemical_potential_less_that_with_no_outer_waters_kJ_per_mol": 7.7}], "the_first_cluster's_B3LYP-D4_atoms_Å": "Ce 0.000 0.000 0.000; C -0.070 0.257 4.783; C 0.571 0.316 3.421; O -0.090 -0.199 2.453; C 1.848 0.889 3.284; C 2.619 0.860 2.108; C 4.043 1.347 2.141; O 2.195 0.406 0.988; H -0.171 -0.798 5.087; H -1.087 0.676 4.729; H 0.511 0.794 5.544; H 2.312 1.303 4.179; H 4.208 2.056 1.316; H 4.718 0.491 1.971; H 4.302 1.820 3.096; O -2.516 0.262 0.775; O 1.173 1.540 -1.686; O -0.952 -2.362 0.323; O 1.395 -1.639 -1.438; O -0.446 2.512 0.562; O -2.057 2.822 -1.674; O -1.341 0.196 -2.266; H -2.874 -0.588 1.073; H -3.181 0.628 0.137; H 1.867 2.179 -1.403; H 1.491 1.211 -2.557; H -1.577 -2.701 -0.362; H -1.422 -2.424 1.186; H 1.206 -1.591 -2.390; H 2.356 -1.403 -1.333; H -0.987 2.801 -0.212; H -1.057 2.565 1.338; H -2.951 2.464 -1.470; H -2.198 3.608 -2.222; H -1.507 1.164 -2.302; H -2.234 -0.220 -2.360; O 3.880 -0.834 -0.776; H 3.392 -0.330 -0.082; H 4.180 -0.135 -1.404; O 4.469 1.244 -2.511; H 3.738 1.030 -3.127; H 4.111 1.965 -1.955; O -2.609 -3.259 -1.675; H -1.919 -3.496 -2.353; H -3.105 -4.073 -1.500; O -0.656 -3.715 -3.477; H -0.333 -2.813 -3.713; H 0.101 -4.147 -3.051; O 0.103 -1.118 -4.136; H -0.283 -1.041 -5.022; H -0.470 -0.565 -3.541; O -3.789 -0.988 -2.533; H -3.482 -1.882 -2.229; H -4.065 -1.099 -3.456; O 1.800 3.963 1.216; H 1.558 4.899 1.274; H 0.961 3.492 0.991; O 2.215 0.652 -4.120; H 2.051 1.276 -4.843; H 1.531 -0.054 -4.222; O -1.899 -2.170 2.897; H -1.317 -1.369 2.865; H -2.788 -1.834 3.088; O -2.248 2.301 2.607; H -3.004 2.903 2.534; H -2.501 1.504 2.086; O 3.194 3.328 -1.012; H 3.159 4.101 -1.595; H 2.768 3.622 -0.164; O -4.250 1.267 -1.044; H -4.279 0.471 -1.624; H -5.164 1.453 -0.782"}], "run_times": ["a search by a learned potential (OrbMol-v2, with a cheap continuum), with single points by B3LYP-D4 in C-PCM water in PySCF, 2 runs (39 atoms): 1,087 to 1,371 s each on 16 vCPUs (AMD EPYC, Intel Xeon).", "relaxation of the likeliest forms by B3LYP-D4 in C-PCM water, in PySCF, 13 runs (24 to 39 atoms): 860 to 11,126 s each on 16 vCPUs (AMD EPYC, Intel Xeon).", "a search by a learned potential, with no result as it ran out of memory, 2 runs: 434 to 1,684 s each on 16 vCPUs (AMD EPYC, Intel Xeon).", "a search by a learned potential (OrbMol-v2, with a cheap continuum), with single points and forces by B3LYP-D4 in C-PCM water in PySCF, 2 runs (39 to 42 atoms): 1,290 to 1,502 s each on 32 vCPUs (AMD EPYC, Intel Xeon).", "a search by a learned potential (OrbMol-v2, with a cheap continuum and a closed-shell stand-in for the centre), with single points and forces by B3LYP-D4 in C-PCM water in PySCF, 5 runs (39 to 42 atoms): 2,232 to 4,254 s each on 16 vCPUs (AMD EPYC, Intel Xeon).", "a search by a learned potential (OrbMol-v2, with a cheap continuum), with single points by B3LYP-D4 in C-PCM water in PySCF (3 atoms): 18 s on 8 vCPUs (AMD EPYC).", "relaxation of the likeliest forms by B3LYP-D4 in C-PCM water, in PySCF (3 atoms): 17 s on 4 vCPUs (AMD EPYC).", "vibrations by B3LYP-D4 in C-PCM water, in PySCF, 2 runs (2 to 3 atoms): 5 to 7 s each on 4 vCPUs (AMD EPYC).", "def2-TZVPD single points in PySCF, in four functionals in SMD water, and in ωB97M-V also in C-PCM and a vacuum, 3 runs (2 to 24 atoms): 5 to 1,716 s each on 4 vCPUs (AMD EPYC).", "def2-TZVPD single points in PySCF, in four functionals in SMD water, and in ωB97M-V also in C-PCM and a vacuum, 22 runs (27 to 36 atoms): 935 to 2,636 s each on 8 vCPUs (AMD EPYC, Intel Xeon).", "def2-TZVPD single points in PySCF, in four functionals in SMD water, and in ωB97M-V also in C-PCM and a vacuum, 7 runs (39 atoms): 1,182 to 1,801 s each on 16 vCPUs (AMD EPYC, Intel Xeon).", "vibrations by B3LYP-D4 in C-PCM water, in PySCF, 19 runs (30 to 39 atoms): 828 to 3,769 s each on 32 vCPUs (AMD EPYC, Intel Xeon).", "a search of outer waters by a learned potential (OrbMol-v2, with a cheap continuum), 7 runs (66 to 72 atoms): 1,275 to 2,420 s each on 32 vCPUs (AMD EPYC, Intel Xeon).", "relaxation with outer waters by B3LYP-D4 in C-PCM water, in PySCF, 14 runs (66 to 72 atoms): 1,807 to 5,081 s each on 32 vCPUs (AMD EPYC, Intel Xeon).", "a search of outer waters by a learned potential (OrbMol-v2, with a cheap continuum), with a closed-shell stand-in for the centre, 7 runs (66 to 72 atoms): 1,809 to 3,590 s each on 32 vCPUs (AMD EPYC, Intel Xeon).", "def2-TZVPD single points in PySCF, in three functionals in SMD water, 6 runs (69 to 72 atoms): 1,546 to 3,196 s each on 60 vCPUs (AMD EPYC, Intel Xeon).", "vibrations with outer waters by B3LYP-D4 in C-PCM water, in PySCF, 28 runs (69 to 72 atoms): 2,613 to 10,365 s each on 32 vCPUs (AMD EPYC, Intel Xeon).", "a search by a learned potential (OrbMol-v2, with a cheap continuum), with single points and forces by B3LYP-D4 in C-PCM water in PySCF, 3 runs (39 atoms): 3,140 to 4,686 s each on 16 vCPUs (AMD EPYC).", "a search by a learned potential (OrbMol-v2, with a cheap continuum and a closed-shell stand-in for the centre), with single points by B3LYP-D4 in C-PCM water in PySCF (39 atoms): 2,221 s on 16 vCPUs (AMD EPYC).", "def2-TZVPD single points in PySCF, in three functionals in SMD water (66 atoms): 3,002 s on 32 vCPUs (Intel Xeon).", "relaxation by B3LYP-D4 in C-PCM water, in PySCF (2 atoms): 17 s on 4 vCPUs (AMD EPYC)."]}